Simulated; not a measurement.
{"material": "amorphous Co₆₉B₁₆Fe₁₅", "nominal_atomic_percent": {"B": 16.0, "Co": 69.0, "Fe": 15.0}, "how_its_cells_were_made": "The learned potential PET-OMat-S 1.0 cooled 4 melts of about 100 atoms (starting temperature 2700 to 3000 K) at 75 to 82 K/ps, with its pressure corrected to DFT's, to 45% of their starting temperature, and then to 300 K in a few ps. VASP, in r²SCAN at one k-point, with collinear spin from a ferromagnetic start, then relaxed each glass's atoms and volume at 0 K. So fast a quench leaves more disorder than a real glass has, and the composition may really crystallise or unmix.", "cell": "Number 2 of 4. One cell's values scatter about the glass's.", "atoms_in_the_cell": {"B": 16, "Co": 70, "Fe": 15}, "structure": {"method": "A learned potential's quench, relaxed in r²SCAN by VASP.", "cubic_cell_side_angstrom": 10.091, "positions_angstrom": {"B": [[9.21, 6.08, 7.55], [3.93, 5.24, 1.17], [9.09, 6.98, 2.03], [3.85, 8.73, 0.28], [3.79, 1.46, 8.43], [5.73, 1.63, 4.7], [1.71, 5.11, 4.49], [2.24, 2.58, 1.29], [4.19, 4.44, 2.67], [1.02, 4.0, 8.7], [8.64, 8.9, 5.66], [9.75, 2.21, 3.66], [0.41, 0.78, 0.36], [6.44, 7.98, 3.1], [7.1, 2.8, 2.18], [1.53, 8.05, 8.99]], "Co": [[7.01, 0.28, 5.71], [8.5, 6.71, 5.7], [4.74, 0.68, 10.03], [5.07, 8.88, 6.94], [6.54, 2.88, 6.18], [1.13, 6.07, 8.57], [9.72, 4.15, 7.04], [4.27, 7.01, 5.9], [8.83, 1.61, 1.94], [1.93, 7.91, 6.98], [9.23, 4.86, 9.2], [7.45, 4.99, 7.24], [2.44, 5.51, 2.63], [2.96, 9.44, 5.66], [6.1, 5.6, 5.35], [3.22, 8.02, 2.27], [7.42, 8.02, 1.29], [8.09, 4.4, 5.07], [3.98, 0.79, 4.12], [9.91, 7.53, 0.07], [0.7, 9.86, 8.65], [3.33, 0.6, 1.82], [4.61, 8.64, 4.11], [0.19, 5.46, 1.21], [1.53, 1.65, 4.7], [4.0, 2.73, 5.47], [2.38, 1.28, 6.98], [5.43, 1.74, 2.39], [5.79, 8.67, 9.31], [3.7, 4.91, 4.66], [8.76, 1.26, 9.61], [7.85, 5.77, 0.95], [7.79, 6.85, 8.98], [4.08, 2.98, 0.6], [0.4, 8.15, 4.97], [0.61, 10.07, 6.23], [2.84, 5.57, 7.01], [4.79, 0.98, 6.64], [7.34, 6.07, 3.32], [5.94, 4.43, 1.58], [9.71, 7.98, 7.5], [2.14, 4.41, 0.27], [8.59, 4.09, 2.78], [6.44, 2.35, 0.2], [1.07, 1.22, 2.25], [0.17, 3.85, 4.71], [2.26, 1.38, 9.77], [8.27, 3.49, 0.58], [5.78, 6.61, 7.79], [9.39, 0.27, 4.17], [7.9, 2.79, 8.1], [0.36, 2.87, 0.29], [5.12, 6.86, 0.57], [4.87, 4.51, 6.93], [4.23, 5.07, 9.24], [8.54, 8.12, 3.59], [3.23, 9.57, 8.49], [6.55, 0.64, 8.33], [0.71, 6.01, 6.04], [5.3, 2.74, 8.35], [1.76, 9.2, 0.66], [7.61, 2.1, 4.01], [7.31, 8.46, 7.32], [2.44, 7.12, 4.46], [8.35, 9.09, 9.36], [1.85, 9.52, 3.56], [3.13, 2.82, 3.11], [0.9, 7.62, 2.44], [9.94, 5.96, 3.71], [2.94, 3.33, 8.29]], "Fe": [[7.06, 0.24, 0.82], [0.92, 3.65, 2.57], [5.22, 9.15, 1.82], [6.53, 4.68, 9.31], [5.8, 3.74, 3.89], [8.72, 0.31, 7.36], [0.41, 2.11, 8.03], [4.94, 6.44, 3.1], [9.16, 2.12, 5.85], [2.4, 6.78, 0.49], [7.03, 10.01, 3.33], [6.57, 7.95, 5.16], [9.46, 9.4, 1.7], [3.67, 7.3, 8.57], [1.88, 3.58, 6.19]]}}, "density": {"method": "The volume that VASP's r²SCAN gave after the learned potential's quench.", "known_error": "Against 31 measured amorphous metals it was 3% high on average, and its root-mean-square error in a change was 9%.", "g_per_cm3": 8.3}}